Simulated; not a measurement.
{"formula": "Mg2HgTe3", "space_group": "Cc", "property": "surface energy and band edges", "of": {"face": "(0 1 0)", "termination": "MgHgTe2, with Mg2Te2 at 2.28 Å beneath it as cut"}, "method": {"name": "r²SCAN+rVV10 on a slab, with HSE06 for the band edges that are marked so", "program": "dft", "known_error": "In our tests on ten faces, ionisation energies were on average 0.4 eV off in HSE06 and 0.8 in r²SCAN, and up to 1.1 and 1.7 too low (MgO), and seven faces' affinities 0.3 and 0.4 eV off on average, and up to 0.9 and 1.2; the surface energy is untested."}, "notes": ["The cut breaks 3.4 Hg–Te (2.83 Å) and 3.4 Mg–Te (2.78 Å) bonds per nm², for the two new faces together.", "The slab is bare and stoichiometric. A learned potential (PET-OMat) chose its cut and starting positions, from which r²SCAN+rVV10 relaxed it, with its middle held. A reconstruction may have been missed.", "The remaining notes are on the crystal's structure and ground state.", "The gap in r²SCAN+rVV10 is typically 20 to 30% too narrow, by our tests.", "With spin–orbit coupling a gap in r²SCAN+rVV10 is usually too narrow, so it needn't be nearer the real one than the gap without."], "structure": {"cell": {"a": 7.917, "b": 13.709, "c": 7.936, "beta": 109.59}, "sites": [["Mg", "4a", 0, 0.0827, 0], ["Mg", "4a", 0.0044, 0.2496, 0.5006], ["Hg", "4a", 0.0025, 0.4159, 0.9991], ["Te", "4a", 0.3739, 0.0854, 0.1207], ["Te", "4a", 0.3771, 0.253, 0.6286], ["Te", "4a", 0.3832, 0.4161, 0.128]], "relaxed_in": "r²SCAN+rVV10", "starting_structure": "a calculated one from the Alexandria database", "slab": {"atoms": 36, "thickness_A": 20.6, "surface_cell": {"a": 7.92, "b": 7.94, "gamma": 70.4}}}, "values": {"surface_energy_J_per_m2": 0.36, "ionisation_energy_eV": 5.87, "electron_affinity_eV": 4.15, "ionisation_energy_hse06_eV": 6.09, "electron_affinity_hse06_eV": 4.01, "gap_at_face_eV": 1.71, "tensile_surface_stress_averaged_over_directions_N_per_m": 0.2, "outer_atoms_move_out_from_slab_middle_A": {"Te": 0.21, "Hg": -0.61, "Mg": -0.58}}, "ground_state": {"method": "r²SCAN+rVV10", "program": "dft", "energy_above_hull_meV_per_atom": 12, "magnetic_order": "none"}, "notes_on_the_results": {"notes": ["The values leave out spin–orbit coupling, which takes the crystal's gap from 1.71 to 1.47 eV, and can move both band edges."]}, "run_times": {"this_property": ["The learned potential PET-OMat, first guess at the structure, which DFT may not use (12 atoms): 11 s on 4 vCPUs (AMD EPYC).", "The learned potential PET-OMat, screening and relaxations of candidate slabs, 3 runs (at most 128 atoms): from 55 s (1 face) to 3.8 min (15 faces) on 16 vCPUs, summing to 6.1 min.", "r²SCAN+rVV10 relaxation in a fixed cell, 7 runs (cell with vacuum): from 31 s (24 atoms, 9 k-points, 4 steps) to 3.4 min (96 atoms, 3 k-points, 6 steps) on 16 vCPUs (AMD EPYC), summing to 11 min.", "r²SCAN+rVV10 single point, 15 runs: from 17 s (12 atoms, 96 k-points) to 2.4 min (36 atoms, 49 k-points, cell with vacuum) on 16 vCPUs (AMD EPYC), summing to 16 min.", "r²SCAN+rVV10 single point, 4 runs: from 20 s (12 atoms, 36 k-points) to 31 s (24 atoms, 4 k-points, cell with vacuum) on 4 vCPUs (AMD EPYC), summing to 94 s.", "r²SCAN+rVV10 single point with band energies, 3 runs (cell with vacuum): from 62 s (36 atoms, 9 k-points, bands at 20 k-points) to 4.8 min (96 atoms, 3 k-points, bands at 11 k-points) on 16 vCPUs (AMD EPYC), summing to 9.7 min.", "r²SCAN+rVV10 single point with band energies (12 atoms, 3×3×3 k-mesh, bands at 1 k-point): 15 s on 4 vCPUs (AMD EPYC).", "HSE06 single point with band energies (12 atoms, 3×3×3 k-mesh, bands at 4 k-points): 48 s on 16 vCPUs (AMD EPYC).", "HSE06 single point, 2 runs (24 atoms, cell with vacuum): 6.9 min (4 k-points) and 20 min (9 k-points) on 16 vCPUs (AMD EPYC).", "HSE06 single point (60 atoms, 2 k-points, cell with vacuum): 38 min on 32 vCPUs (Intel Xeon).", "Together these used 39 vCPU-hours.", "These runs were for 4 cuts of its faces together."]}}